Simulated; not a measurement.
{"formula": "C12H12CdI2N2", "space_group": "C2/c", "property": "Bader charges", "method": {"name": "r²SCAN+rVV10, with Bader's analysis of the density", "program": "our DFT code", "known_error": "In our tests on over 100 crystals, our DFT code's and VASP's mean charges of an element differed by 0.01 e in the median, and by about 0.3 e at most, in perchlorates, where our DFT code's match a calculation with all the electrons."}, "notes": ["Sites are numbered by element in the order of the structure's list, and are given only where an element's atoms differ by 0.05 e or more.", "A Bader charge is not an oxidation state: in a salt it's usually smaller, and in an alloy it also counts how the atoms share the space.", "Our own script averages the atoms' charges, and gives any maximum of the density on a bond between two like atoms of a non-metal or metalloid to those atoms.", "The values leave out spin–orbit coupling.", "The remaining notes are on the crystal's structure and ground state.", "The gap in r²SCAN+rVV10 is typically 20 to 30% too narrow, by our tests."], "structure": {"cell": {"a": 16.94, "b": 4.404, "c": 19.218, "beta": 98.2}, "sites": [["N", "8f", 0.0887, -0.0111, 0.3496], ["H", "8f", 0.0496, 0.2517, 0.4657], ["H", "8f", 0.0536, 0.1353, 0.8777], ["H", "8f", 0.1255, 0.1602, 0.8294], ["H", "8f", 0.1288, 0.3794, 0.0395], ["H", "8f", 0.1941, 0.0984, 0.1005], ["H", "8f", 0.2263, 0.2298, 0.3267], ["Cd", "4e", 0, 0.1266, 0.25], ["C", "8f", 0.1056, 0.331, 0.4509], ["C", "8f", 0.1329, 0.2133, 0.3915], ["C", "8f", 0.1512, 0.4584, 0.9927], ["C", "8f", 0.2046, 0.3187, 0.3731], ["C", "8f", 0.2251, 0.3574, 0.9769], ["C", "8f", 0.2502, 0.0283, 0.0847], ["I", "8f", 0.094, 0.4376, 0.6867]], "relaxed_in": "r²SCAN+rVV10", "starting_structure": "a measured one from the Crystallography Open Database"}, "values": {"mean_charges_e": {"N": -1.2, "H": 0.18, "Cd": 1.01, "C": 0.03, "I": -0.58}, "charges_of_unlike_sites_e": {"H1": 0.04, "H2": 0.42, "H3": 0.43, "H4": 0.05, "H5": 0.06, "H6": 0.06, "C1": -0.03, "C2": 0.33, "C3": -0.04, "C4": -0.03, "C5": 0.01, "C6": -0.04}, "mean_basin_volumes_Å3": {"N": 12.8, "H": 6.0, "Cd": 18.2, "C": 10.2, "I": 50.8}}, "ground_state": {"method": "r²SCAN+rVV10", "program": "our DFT code", "energy_above_hull_meV_per_atom": 136, "magnetic_order": "none"}, "notes_on_the_results": {"notes": ["The basins leave out 4% of the cell, where the density is under 0.001 electrons per bohr³."]}, "run_times": {"this_property": ["Our DFT code, r²SCAN+rVV10 single point with Bader charges (58 atoms, 80 k-points): 41 s on 16 vCPUs (AMD EPYC)."]}}